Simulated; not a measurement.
{"formula": "KBa4Bi3O", "space_group": "I4/mcm", "property": "electric field gradients and quadrupole couplings", "method": {"name": "r²SCAN+rVV10", "program": "dft", "known_error": "In our tests on 74 crystals, 83 quadrupole couplings of various elements lay typically 10% from the measured ones, and within 25% four times in five, though small ones can be far off."}, "notes": ["The gradients are for atoms at rest. Vzz is the tensor's principal value of largest size. A coupling is the size of eQVzz/h, for the isotope's tabulated quadrupole moment Q (Stone, IAEA, INDC(NDS)-0833, 2021, and for Bi arXiv:2503.19488). A site's number counts its element's sites in the structure's order. The gradients are calculated with harder PAW data than usual, which can change the gradients at elements other than Bi by about a tenth.", "Spin–orbit coupling is left out, which can move the gradients at and beside Bi. In our tests it moved some heavy elements' by next to nothing, and Bi's in Bi₂Se₃ by over half.", "The remaining notes are on the crystal's structure and ground state.", "Without spin–orbit coupling, the gap in r²SCAN+rVV10 of a compound of Pb, Bi or Po can be far wider than the real one, as it is in PbTe and Bi₂Te₃.", "With spin–orbit coupling a gap in r²SCAN+rVV10 is usually too narrow, so it needn't be nearer the real one than the gap without."], "caution": "Some of these results are doubtful; see the notes after them.", "structure": {"cell": {"a": 8.984, "c": 16.712}, "sites": [["K", "4c", 0, 0, 0], ["Ba", "16l", 0.1563, 0.6563, 0.1555], ["Bi", "4a", 0, 0, 0.25], ["Bi", "8h", 0.3794, 0.8794, 0], ["O", "4b", 0, 0.5, 0.25]], "relaxed_in": "r²SCAN+rVV10", "starting_structure": "a measured one from the Crystallography Open Database"}, "values": {"sites": {"K": {"Vzz_1e21_V_per_m2": 1.84, "asymmetry": 0.0, "isotope": "39K", "quadrupole_coupling_size_MHz": 2.69, "highest_NQR_line_MHz": 1.34}, "Ba": {"Vzz_1e21_V_per_m2": -8.48, "asymmetry": 0.89, "isotope": "137Ba", "quadrupole_coupling_size_MHz": 48.4, "highest_NQR_line_MHz": 27.2}, "Bi1": {"Vzz_1e21_V_per_m2": 8.29, "asymmetry": 0.0, "Vzz_axis": "along c", "isotope": "209Bi", "quadrupole_coupling_size_MHz": 84.6, "highest_NQR_line_MHz": 14.1}, "Bi2": {"Vzz_1e21_V_per_m2": 110, "asymmetry": 0.04, "Vzz_axis": "at right angles to c (towards a neighbouring Bi)", "isotope": "209Bi", "quadrupole_coupling_size_MHz": 1126, "highest_NQR_line_MHz": 188}, "O": {"Vzz_1e21_V_per_m2": -0.28, "asymmetry": 0.0, "isotope": "17O", "quadrupole_coupling_size_MHz": 0.174, "highest_NQR_line_MHz": 0.052}}}, "ground_state": {"method": "r²SCAN+rVV10", "program": "dft", "energy_above_hull_meV_per_atom": 0, "magnetic_order": "none"}, "notes_on_the_results": {"notes": ["By Löwdin's projections, Bi1's p orbital along the axis of Vzz holds 1.38 electrons, and the two across it 1.33 each on average; Bi2's p orbital along the axis of Vzz holds 0.91 electrons, and the two across it 1.46 each on average. These counts move charge from anions to cations, so they compare only between sites with like neighbours, and to about 0.03 electron. In our tests such counts followed large changes of a gradient, but not always those of about 10%.", "Where the asymmetry is near 1, Vzz's sign and axis say little."]}, "run_times": {"this_property": ["r²SCAN+rVV10 single point with electric field gradients (18 atoms, 75 k-points, 800 eV cutoff): 44 s on 16 vCPUs (AMD EPYC).", "r²SCAN+rVV10 single point (18 atoms, 75 k-points): 32 s on 16 vCPUs (AMD EPYC).", "Together these used 20 vCPU-minutes."]}}